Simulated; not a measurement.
{"formula": "C8H6CuN3", "space_group": "P2_1/c", "property": "relaxed structure and formation energy", "method": {"name": "r²SCAN+rVV10", "program": "dft", "known_error": "On molecular and organic crystals with hydrogen in our tests, none with a Hubbard U, it put 14 formation energies 0.1 eV per atom below their measured enthalpies, and made volumes 5% too small, on average. Its competing phases and elements may have used any of our builds. Put on one zero, their energies agreed within 0.13 meV per atom in nine of ten, but about one magnetic run in fifty ended in another state."}, "notes": ["The hull is built from a list of measured and predicted phases of these elements, in the same method. Most of those were relaxed by a learned potential and then loosely by DFT, which in a few left the potential's cell as it was.", "In our tests the cohesive energies of 22 transition metals missed by 0.4 eV per atom on average, and a compound carries its elements' errors in proportion.", "The formation energy leaves out zero-point energy, which matters with so much hydrogen.", "An organic compound can lie far above the hull and still keep, since its bonds change only over high barriers.", "The groups are judged by their atoms' distances, and leave out bonds to metals.", "A label such as C1 counts that element's sites, in the structure's order.", "The formation energy is relative to fcc Cu, graphite, N₂ molecules and H₂ molecules.", "Our list of phases has no other structure of this formula, so none was compared.", "The gap in r²SCAN+rVV10 is typically 20 to 30% too narrow, by our tests."], "values": {"formation_energy_eV_per_atom": 0.036, "energy_above_hull_meV_per_atom": 205, "cohesive_energy_eV_per_atom": 5.2, "band_gap_eV": 1.43, "gap_is_direct": false, "least_direct_gap_eV": 1.54, "density_g_per_cm3": 2.03, "volume_Å3_per_atom": 9.42, "magnetic_order": "none", "covalent_groups_of_non_metals_per_formula_unit": {"C8H6N3": 1}, "dimensions_of_bonding": 2, "is_polar": false, "nearest_neighbours_Å": {"C–H": 1.08, "C–N": 1.34, "C–C": 1.38, "Cu–N": 1.9}, "neighbours": {"Cu": "3 N (1 at 1.90, 1 at 1.91 and 1 at 2.07 Å) [CuN₃, with angles of 104, 106 and 147°]", "C1, C3, C6 and C8": "1 H at 1.08 to 1.09 Å, 1 N at 1.34 to 1.36 Å and 1 C at 1.38 Å (N–C–C 109 to 124°)", "C2 and C4": "1 H at 1.08 Å and 2 C at 1.38 to 1.40 Å (C–C–C 120°)", "C5": "3 C (2 at 1.40 and 1 at 1.44 Å)", "C7": "2 N at 1.36 Å and 1 C at 1.44 Å", "N1, N2 and N3": "2 C at 1.34 to 1.36 Å (105 to 117° apart) and 1 Cu at 1.90 to 2.07 Å", "H1, H2, H3, H4, H5 and H6": "1 C at 1.08 to 1.09 Å"}, "lowest_mixture_of_other_formulas": [{"formula": "C", "share_of_atoms": 0.403}, {"formula": "NH3", "space_group": "P2_13", "share_of_atoms": 0.333, "formation_energy_eV_per_atom": -0.365, "structure_is_from": "the Materials Project"}, {"formula": "C3H6N6", "space_group": "P2_1/c", "share_of_atoms": 0.208, "formation_energy_eV_per_atom": -0.23}, {"formula": "Cu", "share_of_atoms": 0.056}], "energy_above_that_mixture_meV_per_atom": 205}, "structure": {"cell": {"a": 5.902, "b": 12.58, "c": 10.625, "beta": 120.73}, "sites": [["Cu", "4e", 0.1005, 0.056, 0.2292], ["C", "4e", 0.0731, 0.2439, 0.8751], ["C", "4e", 0.1661, 0.1634, 0.9773], ["C", "4e", 0.1992, 0.0586, 0.6765], ["C", "4e", 0.4039, 0.7, 0.4797], ["C", "4e", 0.4365, 0.1397, 0.0558], ["C", "4e", 0.4401, 0.0645, 0.6852], ["C", "4e", 0.4604, 0.5574, 0.3345], ["C", "4e", 0.4855, 0.2212, 0.4155], ["N", "4e", 0.2112, 0.5181, 0.2702], ["N", "4e", 0.2277, 0.1974, 0.3432], ["N", "4e", 0.3946, 0.0086, 0.2154], ["H", "4e", 0.0283, 0.1161, 0.9924], ["H", "4e", 0.0233, 0.1049, 0.611], ["H", "4e", 0.1357, 0.7377, 0.1866], ["H", "4e", 0.1927, 0.6868, 0.4236], ["H", "4e", 0.393, 0.6727, 0.1114], ["H", "4e", 0.5028, 0.1159, 0.6275]], "relaxed_in": "r²SCAN+rVV10", "before_relaxation": {"source": "a measured one from the Crystallography Open Database", "space_group": "P2_1/c", "cell": {"a": 5.964, "b": 12.926, "c": 10.939, "beta": 120.28}, "sites": [["Cu", "4e", 0.0899, 0.0579, 0.2231], ["C", "4e", 0.0772, 0.2422, 0.8812], ["C", "4e", 0.1632, 0.1652, 0.9792], ["C", "4e", 0.2145, 0.0509, 0.6842], ["C", "4e", 0.412, 0.7009, 0.4762], ["C", "4e", 0.4297, 0.1441, 0.0571], ["C", "4e", 0.4446, 0.0559, 0.6918], ["C", "4e", 0.4661, 0.5628, 0.3355], ["C", "4e", 0.4785, 0.2197, 0.422], ["N", "4e", 0.2242, 0.5227, 0.2761], ["N", "4e", 0.228, 0.1986, 0.349], ["N", "4e", 0.3903, 0.0162, 0.2127], ["H", "4e", 0.047, 0.1271, 0.9943], ["H", "4e", 0.0703, 0.0911, 0.6255], ["H", "4e", 0.1003, 0.7446, 0.1679], ["H", "4e", 0.2351, 0.6869, 0.4319], ["H", "4e", 0.4102, 0.6797, 0.0948], ["H", "4e", 0.4869, 0.1012, 0.6405]]}}, "measured": ["Measured at 294 K: a = 5.964 Å, b = 12.926 Å, c = 10.939 Å and β = 120.28° (Liu et al., CrystEngComm, 2013; COD 7208979). The relaxed volume is 6.9% smaller. In the measured cell, the relaxed fractional coordinates put every atom but H within 0.14 Å of its measured place, and every H within 0.31 Å. A measured place of H is often rough, above all where it was found with X-rays, which hardly see H and put it too near the atom that it is bonded to."], "notes_on_the_results": {"notes": ["DFT reaches this structure both by itself and after a learned potential has taken the relaxation's first steps. No distortion of lower symmetry was looked for, except any that an order of spins or orbitals brings, so the crystal may be unstable against one.", "Its volume ends 7% smaller than in the measured structure from which it began. The calculation leaves out thermal and zero-point expansion.", "The strongest bonds, judged by their lengths, form layers, and the shortest contact between those is H–H at 2.53 Å. Between atoms other than H it is C–N at 3.27 Å.", "No moments survive from a start with parallel spins.", "The band gap is indirect, from the zone-boundary point k = (0.5, 0, 0) to Γ. The least direct gap lies at the zone-boundary point k = (0.5, 0, 0). Here k is in the reciprocal axes of the conventional cell."]}, "run_times": {"relaxation_and_ground_state": ["The learned potential PET-MAD, first guess at the structure, which DFT may not use (72 atoms): 23 s on 4 vCPUs (Intel Xeon).", "r²SCAN+rVV10 single point, 2 runs (72 atoms, 12 k-points, spin-polarised): 11 to 26 s each on 16 vCPUs (AMD EPYC).", "r²SCAN+rVV10 relaxation, 5 runs (72 atoms): from 12 s (20 k-points, 2 steps) to 33 s (12 k-points, 13 steps) on 16 vCPUs (AMD EPYC), summing to 1.8 min.", "r²SCAN+rVV10 single point with band energies, 3 runs (72 atoms, 20 k-points): from 11 s (bands at 10 k-points) to 26 s (bands at 64 k-points) on 16 vCPUs (AMD EPYC), summing to 54 s.", "Together these used 55 vCPU-minutes."]}}